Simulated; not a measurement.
{"material": "Fm-3m Rh(100) on P4/mmm TiAl(110)", "family": "joints between two conductors", "design": {"substrate": "TiAl", "film": "Rh", "fit": 1}, "method": "One abrupt interface between two stoichiometric slabs in vacuum, at 0 K, with the film strained to the substrate. Indices are on the axes of each space group's standard setting. Each crystal was relaxed beforehand in r²SCAN+rVV10 in VASP. The learned potential PET-MAD ranked its faces and endings, and with D3 chose the arrangement, and but for magnetic metals and some other magnets set the film's thinning and inner displacements and each slab's far face, which DFT holds as they are. r²SCAN+rVV10 in our DFT code (PAW, 480 eV, dipole correction) relaxed up to 6 Å on each side of the interface, and the same atoms of each slab alone, for up to three pairs of endings. The values are those of the pair with the highest work of separation less the cost of its two cuts, which is the potential's less what the bare slabs gain in DFT.", "check_against_measurements": {"summary": "The works were compared with published values for 30 pairs. The 6 pairs of solid elements, whose values rest on estimated surface energies, were 0.27 J/m² off (root mean square), but the 24 of a metal on a carbide, nitride or boride, mostly measured as liquid drops and then raised by 28% (the median by which the solid metals' calculated surface energies exceed their liquids' measured surface tensions), were 1.3 J/m² too high on average, and their differences hardly beat predicting none (1.15 against 1.26 J/m²). The work functions of 41 faces, nearly all of elements, were 0.31 eV off, and 0.11 eV too low on average. Works between other compounds, and the distance, are unchecked. About a fifth of the library was added after this comparison: most of its magnets, ordered alloys and semimetals, every crystal of over 24 atoms, and those with Pr, Nd or a noble gas.", "properties": {"work of separation": {"bar": "missed, with an error in a change of 1.18 J/m², against a bar of 0.45 and 1.44 for predicting no change", "least_change_taken_as_resolved": "1.45 J/m²"}, "contact potential": {"bar": "missed, with an error in a change of 0.41 eV, against a bar of 0.30 and 0.82 for predicting no change", "least_change_taken_as_resolved": "0.45 eV"}}}, "warnings": ["Nothing tests how far the two crystals would react in time, or whether this interface could be grown. Other faces, endings or oxygen contents can give very different values."], "substrate": {"formula": "TiAl", "space_group": "P4/mmm", "lattice_lengths_A": [2.806, 2.806, 4.061], "face": "(110)", "cells_in_the_ending": 1, "outer_planes_before_relaxing": "TiAl, TiAl at 2.0 Å", "on_the_relaxed_bare_face": "each element's outermost atom lies at a depth of 0.0 Å for Al and 0.0 Å for Ti", "bare_work_function_eV": 4.18}, "film": {"formula": "Rh", "space_group": "Fm-3m", "lattice_lengths_A": [3.795, 3.795, 3.795], "face": "(100)", "cells_in_the_ending": 1, "outer_planes_before_relaxing": "Rh, Rh at 1.9 Å", "note": "The lattice lengths are the unstrained crystal's, and the bare levels the strained film's.", "bare_work_function_eV": 5.18}, "fit": "9 cells of Rh(100) on 4 of TiAl(110), with [01-1] along [1-10], in 64.5 Å² and 111 atoms; the film is strained by +0.9% and −1.4% in the plane and +0.3% along its normal", "values": {"work_of_separation_J_per_m2": 5.14, "shortest_distance_across_A": 2.31, "contact_potential_eV": 1.0}, "standard_errors": {}, "definitions": {"work_of_separation_J_per_m2": "The energy to part the interface into two relaxed slabs, with the film still strained.", "shortest_distance_across_A": "The shortest distance between an atom of the substrate and one of the film.", "contact_potential_eV": "The film's work function less the substrate's, on the bare faces that join."}, "search": ["the learned potential PET-MAD, with D3's dispersion, relaxed 32 placings, and has a work of separation of 5.42 J/m² for this one", "TiAl ends, before relaxing and in one cell of its face, in TiAl, TiAl at 2.0 Å", "TiAl's (110) is (100) on the fcc-like axes that are often used for it"], "other_endings": [], "bonding": "shortest distance across 2.31 Å (Rh–Ti, the film's atom first); contacts within 1.17 times their covalent radii and 0.7 Å of both atoms' shortest: Rh–Ti 24.8 per nm² at 2.31–2.98 Å, Rh–Al 14.0 per nm² at 2.40–2.61 Å", "structure": {"cell_A": [[7.937, 0.0, 0.0], [0.0, 8.123, 0.0], [0.0, 0.0, 38.4]], "symbols": "Ti Al Ti Al Ti Al Ti Al Ti Al Ti Al Ti Al Ti Al Ti Al Ti Al Ti Al Ti Al Ti Al Ti Al Ti Al Ti Al Ti Al Ti Al Ti Al Ti Al Ti Al Ti Al Ti Al Ti Al Rh Rh Rh Rh Rh Rh Rh Rh Rh Rh Rh Rh Rh Rh Rh Rh Rh Rh Rh Rh Rh Rh Rh Rh Rh Rh Rh Rh Rh Rh Rh Rh Rh Rh Rh Rh Rh Rh Rh Rh Rh Rh Rh Rh Rh Rh Rh Rh Rh Rh Rh Rh Rh Rh Rh Rh Rh Rh Rh Rh Rh Rh Rh", "substrate_atoms": 48, "positions_from_the_learned_potential_A": [[1.98, 8.12, 7.57], [3.97, 2.03, 7.57], [0.0, 8.12, 9.54], [1.98, 2.03, 9.5], [1.98, 8.12, 11.51], [7.94, 2.03, 11.5], [7.92, 8.1, 13.45], [1.98, 2.03, 13.5], [1.99, 8.0, 15.36], [7.86, 2.03, 15.38], [0.25, 0.29, 17.73], [1.99, 2.03, 16.89], [1.98, 4.06, 7.57], [3.97, 6.09, 7.57], [0.0, 4.06, 9.54], [1.98, 6.09, 9.5], [1.98, 4.06, 11.51], [7.94, 6.09, 11.5], [7.92, 4.09, 13.45], [1.98, 6.09, 13.44], [1.99, 4.18, 15.35], [7.89, 6.09, 15.59], [0.25, 3.78, 17.73], [1.98, 6.09, 17.44], [5.95, 8.12, 7.57], [7.93, 2.03, 7.57], [3.97, 8.12, 9.54], [5.95, 2.03, 9.5], [5.95, 8.12, 11.51], [3.97, 2.03, 11.5], [3.99, 8.1, 13.45], [5.95, 2.03, 13.48], [5.95, 8.07, 15.49], [4.04, 2.03, 15.38], [3.72, 0.29, 17.73], [5.95, 2.03, 17.4], [5.95, 4.06, 7.57], [7.93, 6.09, 7.57], [3.97, 4.06, 9.54], [5.95, 6.09, 9.5], [5.95, 4.06, 11.51], [3.97, 6.09, 11.5], [3.99, 4.09, 13.45], [5.95, 6.09, 13.5], [5.95, 4.12, 15.49], [4.01, 6.09, 15.59], [3.72, 3.78, 17.73], [5.95, 6.09, 17.73], [7.28, 2.03, 30.83], [5.96, 3.38, 29.02], [4.63, 4.74, 27.12], [5.95, 3.39, 25.22], [4.62, 4.72, 23.34], [5.96, 3.38, 21.45], [4.66, 4.78, 19.6], [1.99, 2.03, 30.83], [0.66, 3.38, 29.02], [7.28, 4.74, 27.12], [0.66, 3.39, 25.22], [7.29, 4.72, 23.34], [0.68, 3.36, 21.4], [7.26, 4.78, 19.6], [4.64, 2.03, 30.83], [3.31, 3.38, 29.02], [1.99, 4.74, 27.12], [3.31, 3.39, 25.22], [1.99, 4.73, 23.32], [3.29, 3.37, 21.4], [1.99, 4.74, 19.49], [7.28, 7.45, 30.83], [5.96, 0.68, 29.02], [4.63, 2.03, 27.12], [5.95, 0.68, 25.22], [4.63, 2.03, 23.32], [5.96, 0.68, 21.45], [4.64, 2.03, 19.5], [1.99, 7.45, 30.83], [0.66, 0.68, 29.02], [7.28, 2.03, 27.12], [0.66, 0.68, 25.22], [7.28, 2.03, 23.32], [0.68, 0.7, 21.4], [7.27, 2.03, 19.5], [4.64, 7.45, 30.83], [3.31, 0.68, 29.02], [1.99, 2.03, 27.12], [3.31, 0.68, 25.22], [1.99, 2.03, 23.32], [3.29, 0.7, 21.4], [1.99, 2.03, 19.27], [7.28, 4.74, 30.83], [5.96, 6.09, 29.02], [4.63, 7.45, 27.12], [5.95, 6.09, 25.22], [4.62, 7.47, 23.34], [5.96, 6.09, 21.57], [4.66, 7.41, 19.6], [1.99, 4.74, 30.83], [0.66, 6.09, 29.02], [7.28, 7.45, 27.12], [0.66, 6.09, 25.22], [7.29, 7.47, 23.34], [0.67, 6.09, 21.46], [7.26, 7.4, 19.6], [4.64, 4.74, 30.83], [3.31, 6.09, 29.02], [1.99, 7.45, 27.12], [3.31, 6.09, 25.22], [1.99, 7.46, 23.32], [3.31, 6.09, 21.46], [1.99, 7.45, 19.49]], "relaxed_positions_A": [[1.98, 8.12, 7.57], [3.97, 2.03, 7.57], [0.0, 8.12, 9.54], [1.98, 2.03, 9.5], [1.98, 8.12, 11.51], [7.94, 2.03, 11.5], [7.92, 8.08, 13.47], [1.98, 2.03, 13.53], [1.98, 7.97, 15.39], [7.87, 2.03, 15.4], [0.22, 0.27, 17.72], [1.98, 2.03, 16.94], [1.98, 4.06, 7.57], [3.97, 6.09, 7.57], [0.0, 4.06, 9.54], [1.98, 6.09, 9.5], [1.98, 4.06, 11.51], [7.94, 6.09, 11.5], [7.92, 4.1, 13.47], [1.98, 6.09, 13.44], [1.98, 4.21, 15.39], [7.9, 6.09, 15.6], [0.22, 3.79, 17.72], [1.98, 6.09, 17.48], [5.95, 8.12, 7.57], [7.93, 2.03, 7.57], [3.97, 8.12, 9.54], [5.95, 2.03, 9.5], [5.95, 8.12, 11.51], [3.97, 2.03, 11.5], [3.99, 8.08, 13.47], [5.95, 2.03, 13.51], [5.95, 8.05, 15.52], [4.04, 2.03, 15.4], [3.75, 0.27, 17.72], [5.95, 2.03, 17.41], [5.95, 4.06, 7.57], [7.93, 6.09, 7.57], [3.97, 4.06, 9.54], [5.95, 6.09, 9.5], [5.95, 4.06, 11.51], [3.97, 6.09, 11.5], [3.99, 4.1, 13.47], [5.95, 6.09, 13.52], [5.95, 4.13, 15.52], [4.01, 6.09, 15.6], [3.75, 3.79, 17.72], [5.95, 6.09, 17.78], [7.28, 2.03, 30.9], [5.96, 3.38, 29.08], [4.63, 4.74, 27.18], [5.95, 3.38, 25.29], [4.62, 4.72, 23.39], [5.95, 3.39, 21.49], [4.64, 4.77, 19.62], [1.99, 2.03, 30.9], [0.66, 3.38, 29.08], [7.28, 4.74, 27.18], [0.66, 3.38, 25.29], [7.29, 4.72, 23.39], [0.67, 3.37, 21.44], [7.27, 4.77, 19.62], [4.64, 2.03, 30.9], [3.31, 3.38, 29.08], [1.99, 4.74, 27.18], [3.31, 3.38, 25.29], [1.99, 4.73, 23.36], [3.3, 3.37, 21.44], [1.99, 4.74, 19.54], [7.28, 7.44, 30.9], [5.96, 0.68, 29.08], [4.63, 2.03, 27.18], [5.95, 0.68, 25.29], [4.63, 2.03, 23.36], [5.95, 0.67, 21.49], [4.64, 2.03, 19.52], [1.99, 7.44, 30.9], [0.66, 0.68, 29.08], [7.28, 2.03, 27.18], [0.66, 0.68, 25.29], [7.28, 2.03, 23.36], [0.67, 0.69, 21.44], [7.27, 2.03, 19.52], [4.64, 7.44, 30.9], [3.31, 0.68, 29.08], [1.99, 2.03, 27.18], [3.31, 0.68, 25.29], [1.99, 2.03, 23.35], [3.3, 0.69, 21.44], [1.99, 2.03, 19.34], [7.28, 4.74, 30.9], [5.96, 6.09, 29.08], [4.63, 7.45, 27.18], [5.95, 6.09, 25.29], [4.62, 7.46, 23.39], [5.95, 6.09, 21.61], [4.64, 7.41, 19.62], [1.99, 4.74, 30.9], [0.66, 6.09, 29.08], [7.28, 7.45, 27.18], [0.66, 6.09, 25.29], [7.29, 7.46, 23.39], [0.66, 6.09, 21.5], [7.27, 7.41, 19.62], [4.64, 4.74, 30.9], [3.31, 6.09, 29.08], [1.99, 7.45, 27.18], [3.31, 6.09, 25.29], [1.99, 7.45, 23.36], [3.31, 6.09, 21.5], [1.99, 7.45, 19.54]], "largest_force_eV_per_A": 0.041}, "run_times": ["structure search with the learned potential PET-MAD and D3 (111 atoms): 182 s on 16 vCPUs (AMD EPYC).", "r²SCAN+rVV10 relaxation of a slab in our DFT code, 3 runs (48 to 111 atoms): 33 to 243 s each on 16 vCPUs (Intel Xeon).", "r²SCAN+rVV10 single point of a slab in our DFT code, 3 runs (48 to 111 atoms): 55 to 602 s each on 16 vCPUs (Intel Xeon)."]}